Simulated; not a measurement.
{"formula": "MoMnInC", "space_group": "P-3m1", "property": "Bader charges", "method": {"name": "r²SCAN, with Bader's analysis of the density", "program": "our DFT code", "known_error": "In our tests on over 100 crystals, our DFT code's and VASP's mean charges of an element differed by 0.01 e in the median, and by about 0.3 e at most, in perchlorates, where our DFT code's match a calculation with all the electrons."}, "notes": ["A Bader charge is not an oxidation state: in a salt it's usually smaller, and in an alloy it also counts how the atoms share the space.", "Our own script averages the atoms' charges, and gives any maximum of the density on a bond between two like atoms of a non-metal or metalloid to those atoms.", "Electrons between the atoms, as in an electride, count as an atom's unless the density has a maximum there.", "The remaining notes are on the crystal's structure and ground state.", "r²SCAN can give a metal moments that are too large, or that the real one lacks, and can choose the wrong order."], "caution": "The crystal's structure or ground state is in some doubt; see the notes after the results.", "values": {"mean_charges_e": {"Mo": 0.77, "Mn": 0.82, "In": -0.15, "C": -1.44}, "mean_basin_volumes_Å3": {"Mo": 14.4, "Mn": 10.6, "In": 20.1, "C": 9.8}}, "structure": {"cell": {"a": 3.066, "c": 13.487}, "sites": [["Mo", "2d", "1/3", "2/3", 0.0857], ["Mn", "2d", "1/3", "2/3", 0.4287], ["In", "2d", "1/3", "2/3", 0.7399], ["C", "1a", 0, 0, 0], ["C", "1b", 0, 0, 0.5]], "relaxed_in": "r²SCAN", "starting_structure": "a calculated one from the Open Quantum Materials Database"}, "ground_state": {"method": "r²SCAN", "program": "our DFT code", "energy_above_hull_meV_per_atom": 75, "magnetic_order": "ferromagnetic", "kind_of_order_is_decided_in_this_method": false}, "notes_on_the_results": {"notes": ["The remaining notes are on the crystal's structure and ground state.", "The magnetic order is undecided, since the lowest states are too close to rank with confidence."]}, "run_times": {"this_property": ["Our DFT code, r²SCAN single point with Bader charges (8 atoms, 972 k-points, spin-polarised): 23 s on 16 vCPUs (AMD EPYC)."]}}